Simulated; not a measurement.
{"formula": "KCN", "space_group": "Pmmn", "property": "the elastic constants, and the bulk, shear and Young's moduli", "method": {"name": "small strains, starting from the crystal as relaxed in revTPSS", "program": "VASP 6.6.1", "run_in": "revTPSS", "as_run": ["VASP strained the relaxed crystal, in revTPSS."], "by_quantity": ["bulk modulus: revTPSS, Hill's mean", "elastic constant C₁₁, elastic constant C₁₂, elastic constant C₁₃, elastic constant C₃₃, elastic constant C₄₄, elastic constant C₆₆: revTPSS; in the model cell's axes, which needn't be the real crystal's"], "in_general": "The cell is strained slightly along each independent direction, its atoms are relaxed, and the elastic constants are read from the stresses, in the ground state's own method and magnetic order. The moduli are Hill's means for a dense polycrystal at 0 K. They say how a perfect crystal gives at first, and nothing of when it yields or breaks. Our DFT code, VASP or ABINIT gives the forces and stresses, and our own scripts fit the constants to them. Outside our DFT code they also relax the atoms, and they correct VASP's stress for its cutoff.", "caveats": ["At room temperature it is cubic, with its CN ions oriented at random. This is the ordered orthorhombic form that it takes when cold."]}, "notes": ["VASP strained the relaxed crystal, in revTPSS."], "caution": "Some of these results are doubtful; see the notes after them.", "structure": {"origin_choice": 2, "cell": {"a": 4.241, "b": 6.217, "c": 5.333}, "sites": [["K", "2a", 0.25, 0.25, 0.2272], ["C", "2b", 0.25, 0.75, 0.3578], ["N", "2b", 0.25, 0.75, 0.1372]], "relaxed_in": "revTPSS", "starting_structure": "a calculated one from the Materials Cloud three-dimensional crystals database, as copied in the data set Massive Atomic Diversity"}, "values": {"bulk_modulus_in_GPa": 14, "shear_modulus_in_GPa": 5, "Young's_modulus_in_GPa": 15}, "notes_on_the_results": {"notes": ["Elastic constants in GPa (atoms relaxed under strains of about 1%, x along a and y in the plane of a and b): C₁₁ = 24.8, C₁₂ = 3.9, C₁₃ = 15.7, C₂₂ = 25.3, C₂₃ = 5.5, C₃₃ = 35.6, C₄₄ = 1.8, C₅₅ = 6.7, C₆₆ = 4.6.", "A polycrystal, by Hill's mean: bulk modulus 14.5 GPa, shear modulus 5.5 GPa, Young's modulus 14.6 GPa, Poisson's ratio 0.33. The crystal is so anisotropic that the mean is only a rough guide, since Reuss's and Voigt's bounds put the shear modulus between 4.3 and 6.6 GPa."]}, "run_times": {"this_calculation": ["The learned potential PET-OMat, finite-difference Hessian to precondition DFT's relaxation, 7 runs (6 atoms): 11 to 13 s each on 4 vCPUs (AMD EPYC), summing to 84 s.", "VASP, revTPSS relaxation in a fixed cell for the elastic constants, 6 runs (6 atoms, 120 k-points): from 1.8 min (4 steps) to 4.0 min (5 steps) on 16 vCPUs, summing to 17 min.", "VASP, revTPSS relaxation in a fixed cell for the elastic constants (6 atoms, 120 k-points, 2 steps): 2.1 min on 4 vCPUs (Intel Xeon).", "Together these used 4.6 vCPU-hours."]}}